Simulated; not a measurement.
{"formula": "Zn2P2O7", "space_group": "C2/c", "property": "effective masses", "method": {"name": "r²SCAN without spin–orbit coupling or phonons, as the bare bands' conductivity masses, averaged over each edge's carriers at 300 K", "program": "The DFT code and BoltzTraP2 26.3.1", "known_error": "In our tests against HSE06 with spin–orbit coupling, r²SCAN's mean masses were 8% off for the electrons of 12 semiconductors and 13% off for the holes of nine, which were mostly too light."}, "notes": ["A carrier's mass is the harmonic mean over directions.", "The distance to the next band is the least at one k-point, among the states within 0.1 eV of the edge.", "Coordinates of k are in the reciprocal axes of the conventional cell.", "The remaining notes are on the crystal's structure and ground state.", "The gap in r²SCAN is typically 20 to 30% too narrow, by our tests."], "structure": {"cell": {"a": 19.649, "b": 8.263, "c": 9.131, "beta": 99.79}, "sites": [["Zn", "8f", 0.0143, 0.1873, 0.0399], ["Zn", "8f", 0.1632, 0.3184, 0.1617], ["Zn", "8f", 0.1842, 0.3117, 0.7104], ["P", "8f", 0.0658, 0.4794, 0.8614], ["P", "8f", 0.1027, 0.0083, 0.3198], ["P", "8f", 0.2385, 0.0199, 0.5374], ["O", "4e", 0, 0.5897, 0.25], ["O", "8f", 0.0405, 0.0062, 0.9], ["O", "8f", 0.0495, 0.3616, 0.4272], ["O", "8f", 0.0829, 0.3438, 0.9759], ["O", "8f", 0.0942, 0.152, 0.2127], ["O", "8f", 0.1199, 0.1445, 0.7466], ["O", "8f", 0.1233, 0.493, 0.7677], ["O", "8f", 0.1642, 0.0623, 0.4488], ["O", "8f", 0.2113, 0.4896, 0.5729], ["O", "8f", 0.2344, 0.1419, 0.1168], ["O", "8f", 0.2454, 0.3394, 0.3547]], "relaxed_in": "r²SCAN", "starting_structure": "a measured one from the Crystallography Open Database"}, "values": {"electron_mass_mₑ": 0.45, "electron_masses_by_direction_mₑ": {"along b": 0.42, "at 6° from [10−1]": 0.43, "at 29° from the normal to the ab plane": 0.5}, "electron_density_of_states_mass_mₑ": 0.44, "effective_density_of_conduction_states_at_300_K_per_cm3": 7.4e+18, "conduction_bottom_at": "Γ", "distance_to_the_next_conduction_band_eV": 1.61, "hole_mass_mₑ": 2.0, "hole_masses_by_direction_mₑ": {"at 13° from [10−1]": 1.1, "along b": 2.1, "at 27° from [101]": 9.5}, "hole_density_of_states_mass_mₑ": 2.5, "effective_density_of_valence_states_at_300_K_per_cm3": 1e+20, "valence_top_at": "zone-boundary point k = (1, 0, 0)", "distance_to_the_next_valence_band_eV": 0.05}, "ground_state": {"method": "r²SCAN", "program": "dft", "energy_above_hull_meV_per_atom": 0, "magnetic_order": "none"}, "run_times": {"this_property": ["r²SCAN single point with band energies, 6 runs (66 atoms, 15 k-points): from 22 s (bands at 14 k-points) to 3.8 min (bands at 320 k-points) on 16 vCPUs (AMD EPYC), summing to 12 min.", "BoltzTraP2, band interpolation and Boltzmann transport (66 atoms, 9 bands, 475 irreducible k-points): 18 s on 4 vCPUs (AMD EPYC).", "Together these used 3.2 vCPU-hours."]}}